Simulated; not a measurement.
{"formula": "La2Ni2Zn15", "space_group": "R-3m", "property": "Bader charges", "method": {"name": "r²SCAN, with Bader's analysis of the density", "program": "our DFT code", "known_error": "In our tests on over 100 crystals, our DFT code's and VASP's mean charges of an element differed by 0.01 e in the median, and by about 0.3 e at most, in perchlorates, where our DFT code's match a calculation with all the electrons."}, "notes": ["Sites are numbered by element in the order of the structure's list, and are given only where an element's atoms differ by 0.05 e or more.", "A Bader charge is not an oxidation state: in a salt it's usually smaller, and in an alloy it also counts how the atoms share the space.", "Our own script averages the atoms' charges, and gives any maximum of the density on a bond between two like atoms of a non-metal or metalloid to those atoms.", "Electrons between the atoms, as in an electride, count as an atom's unless the density has a maximum there."], "structure": {"cell": {"a": 8.93, "c": 13.062}, "sites": [["La", "6c", 0, 0, 0.3364], ["Ni", "6c", 0, 0, 0.1018], ["Zn", "9d", 0.5, 0, 0.5], ["Zn", "18f", 0.2774, 0, 0], ["Zn", "18h", 0.1651, 0.8349, 0.1784]], "relaxed_in": "r²SCAN", "starting_structure": "a calculated one from the Alexandria database"}, "values": {"mean_charges_e": {"La": 1.41, "Ni": -0.3, "Zn": -0.15}, "charges_of_unlike_sites_e": {"Zn1": -0.08, "Zn2": -0.14, "Zn3": -0.18}, "mean_basin_volumes_Å3": {"La": 22.1, "Ni": 14.5, "Zn": 15.2}}, "ground_state": {"method": "r²SCAN", "program": "our DFT code", "energy_above_hull_meV_per_atom": 49, "magnetic_order": "none"}, "run_times": {"this_property": ["Our DFT code, r²SCAN single point with Bader charges (19 atoms, 400 k-points): 15 s on 16 vCPUs (AMD EPYC)."]}}